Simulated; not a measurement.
{"material": "amorphous SiO₂/largely crystalline HfO₂ with an oxide layer of 75% Nb and 25% B", "family": "dipole layers between amorphous silica and largely crystalline hafnia", "design": {"dopant": "Nb", "codopant": "B", "share": 25}, "added_cations_1e14_per_cm2": {"B": 1.81, "Nb": 5.44}, "method": "Learned potentials made this structure. NEP89 quenched the two films, and PET-MAD relaxed them, and then, with every mass set to 25 u, melted the middle of the stack at 5000 K, held it at 3200 K for 4.5 ps, cooled it to 1400 K in 9 ps and then to 100 K, and relaxed it. r²SCAN at 500 eV (PAW, Γ point, dipole correction) then relaxed it for up to 12 steps, towards 0.12 eV/Å. Atoms tagged 0 stayed where the potentials put them, and those tagged 2 moved as one body. The undoped stacks' and crystalline oxides' values were calculated beforehand in the DFT code, with the same PAW files. A threshold shift is the vacuum step of a blank, which is the same stack with a layer of HfO₂, less this stack's.", "check_against_measurements": "This method missed its check: for six elements, differences between mean shifts were 0.32 V off, where 0.25 was allowed and predicting no change gives 0.44. That supports a large change's direction, and not its size. The other quantities are unchecked. No measured shift was compared for B. No measured shift was compared for Nb.", "limits": "There is no silicon channel, gate metal or fixed charge, and the layer was put at the interface by hand. The potentials have no explicit long-range electrostatics. PET-MAD's energies favour large dipoles more than r²SCAN's do, so it probably exaggerates differences between layers. The slab's free faces can set its gap. The melt's height is fixed by an assumed volume for each oxide, which the added thickness mostly repeats.", "note": "This is one small glass. Its step scatters from glass to glass by 0.6 to 1.2 V, depending on the layer, so only the mean of many is a prediction. A state's shares are as the DFT code divides it among the atoms, and another division would give other shares.", "zero_of_the_shifts": "The blank only adds HfO₂ to HfO₂, which should shift nothing, yet its vacuum step lies 0.26 ± 0.05 V from that of the stack with no layer, for an unknown cause. So the zero of these shifts is unsure by about that much, and those from the blank were mostly more negative than the measured ones. This layer's mean shift is negative from the blank and positive from the stack with no layer, so the calculation doesn't show which way it moves a threshold.", "threshold_shift_of_all_cells_V": {"mean": -0.247, "standard_error": 0.063, "cells": 122, "mean_from_the_stack_with_no_layer": 0.011}, "r2SCAN": {"vacuum_step_hafnia_less_silica_eV": -0.632, "slab_gap_eV": 2.876, "highest_filled_state_shares": {"O": 0.95, "Si": 0.0, "Hf": 0.04, "Nb": 0.0, "B": 0.0}, "lowest_empty_state_shares": {"O": 0.31, "Si": 0.0, "Hf": 0.01, "Nb": 0.67, "B": 0.0}, "threshold_shift_V": -0.719, "largest_force_left_eV_per_angstrom": 0.068, "dopants": {"B": {"effective_coordination_number": 2.96, "oxygen_bond_angstrom": 1.372, "share_of_its_oxygens_on_Si": 0.17, "share_of_its_oxygens_on_Hf": 0.33}, "Nb": {"effective_coordination_number": 4.83, "oxygen_bond_angstrom": 1.93, "share_of_its_oxygens_on_Si": 0.04, "share_of_its_oxygens_on_Hf": 0.64}}, "Si_O_Si_bridges": 47, "oxygens_on_one_Si": 2, "O_O_bonds": 0}, "structure_from_the_learned_potentials": {"cell_angstrom": [10.5, 10.5, 29.0], "elements": "O O O O Si O O Si O Si O Si O O O O O Si Si O O Si Si Si O Si O O O Si O O O Si Si O O O Si O Si O O Si O Si O O Si O O O O O Si O O O O O O Si O Si Si O O O Si O O Si O O Hf O O O O O Hf O Hf Hf O O O Hf Hf O Hf Hf O O Hf Hf O O O O O O O O O Hf O O Hf Hf O O O O O O O Hf O O O Hf Hf Hf O Hf Hf O O O Hf O O O Hf O O O Hf O Hf O Hf O Nb O O Nb Nb O O Nb O O O B O Nb O O O O O O O B Nb O O O", "tags": "11101010110011101010101001111111010100000111000000000001100111001111000111221212221211212222211111112212122121221211212111211122221221122111212211111111111111111111111111", "positions_angstrom": [[2.286, 5.731, 11.398], [7.716, 8.386, 9.353], [6.155, 6.866, 13.542], [5.884, 2.443, 5.28], [0.641, 1.804, 11.245], [0.564, 1.267, 5.195], [7.357, 1.744, 11.763], [8.22, 1.629, 8.08], [8.739, 6.033, 9.195], [2.857, 6.018, 9.912], [4.979, 0.571, 7.045], [3.121, 4.092, 7.463], [7.504, 10.166, 16.167], [0.378, 9.211, 9.501], [1.01, 8.124, 11.76], [8.508, 2.124, 5.04], [9.06, 9.184, 11.448], [9.2, 8.319, 5.657], [1.531, 8.374, 8.749], [8.0, 7.351, 5.051], [5.778, 0.908, 9.647], [5.835, 0.018, 8.298], [7.673, 8.55, 10.964], [1.862, 1.843, 8.557], [3.276, 1.653, 5.411], [4.239, 8.035, 8.741], [8.494, 2.147, 9.561], [1.604, 6.832, 9.254], [7.697, 6.981, 11.452], [0.963, 6.508, 11.994], [9.878, 2.659, 11.761], [10.123, 5.856, 11.374], [7.012, 6.582, 7.328], [8.623, 5.788, 10.801], [3.934, 6.487, 5.95], [2.99, 9.028, 9.028], [9.583, 1.3, 7.277], [5.411, 6.386, 5.255], [4.66, 1.943, 6.23], [0.157, 7.94, 5.008], [6.974, 6.236, 5.727], [0.483, 0.263, 11.672], [3.161, 1.554, 9.57], [8.415, 2.756, 11.051], [1.915, 0.639, 7.466], [9.534, 1.0, 5.673], [1.792, 3.168, 7.595], [2.84, 7.321, 5.09], [8.152, 7.243, 8.288], [7.395, 0.229, 7.892], [2.162, 9.77, 5.205], [4.149, 7.168, 7.391], [7.429, 4.682, 5.409], [3.195, 5.057, 6.175], [1.643, 8.293, 5.588], [4.824, 1.49, 11.845], [4.205, 6.956, 9.959], [9.048, 9.944, 5.406], [7.467, 2.858, 7.322], [7.985, 4.317, 11.086], [3.217, 4.782, 8.942], [6.181, 0.785, 11.206], [4.41, 3.12, 7.319], [1.981, 0.748, 5.82], [3.323, 1.324, 11.177], [0.655, 1.917, 9.619], [5.491, 8.998, 8.59], [2.118, 2.246, 11.816], [7.337, 3.072, 5.714], [9.196, 7.953, 7.26], [1.437, 8.235, 7.185], [0.12, 9.308, 11.113], [7.286, 0.695, 20.063], [0.373, 8.609, 20.288], [2.175, 0.536, 23.564], [0.423, 6.935, 23.988], [0.896, 5.083, 15.455], [2.179, 9.783, 21.98], [5.845, 0.849, 17.815], [5.676, 9.79, 21.976], [9.174, 0.537, 23.562], [5.676, 7.263, 22.177], [9.147, 10.069, 19.878], [5.675, 0.54, 23.561], [7.317, 3.344, 20.308], [9.086, 3.389, 18.405], [5.675, 2.013, 22.171], [7.413, 2.156, 18.653], [7.427, 8.377, 22.46], [7.426, 4.495, 23.933], [5.675, 5.79, 23.565], [0.427, 3.122, 22.462], [3.927, 4.494, 23.937], [2.152, 3.17, 18.499], [7.719, 6.639, 14.802], [0.298, 2.091, 18.569], [8.863, 8.36, 14.488], [3.804, 5.945, 19.577], [9.202, 8.755, 18.308], [3.678, 3.78, 16.15], [0.426, 4.492, 23.933], [9.176, 7.258, 22.167], [1.615, 0.353, 17.928], [7.429, 6.937, 23.987], [7.477, 8.639, 20.29], [7.426, 3.127, 22.459], [2.176, 7.256, 22.174], [9.062, 0.933, 18.322], [3.924, 8.375, 22.464], [9.204, 4.761, 19.904], [7.426, 9.745, 23.935], [0.424, 9.742, 23.931], [7.412, 5.87, 20.154], [2.176, 2.006, 22.172], [3.834, 0.608, 19.853], [2.184, 8.412, 18.42], [3.924, 6.935, 23.992], [5.613, 4.756, 19.89], [9.177, 2.009, 22.173], [3.997, 6.394, 16.614], [3.991, 3.568, 20.414], [2.216, 4.626, 19.88], [3.925, 3.126, 22.462], [4.102, 7.535, 18.303], [4.039, 8.592, 20.241], [2.179, 10.022, 19.857], [2.175, 5.786, 23.566], [5.675, 4.541, 21.978], [3.925, 1.686, 23.988], [3.927, 9.744, 23.937], [5.526, 10.128, 19.861], [7.425, 1.687, 23.986], [9.173, 9.786, 21.977], [10.482, 10.35, 15.973], [7.543, 7.324, 18.695], [9.177, 4.535, 21.976], [0.426, 1.684, 23.991], [9.216, 6.168, 18.431], [0.406, 7.235, 18.699], [1.62, 5.589, 17.995], [9.175, 5.788, 23.559], [0.363, 3.345, 20.296], [0.427, 8.372, 22.459], [2.178, 4.534, 21.981], [3.6, 9.977, 13.637], [6.531, 9.669, 11.453], [5.86, 8.348, 15.309], [5.569, 10.054, 16.436], [1.847, 4.088, 16.722], [5.798, 8.788, 18.199], [0.968, 6.328, 13.57], [9.066, 9.1, 16.147], [0.447, 0.655, 20.1], [6.51, 5.062, 15.542], [3.737, 9.365, 16.729], [5.415, 7.789, 14.147], [0.5, 8.007, 16.62], [1.646, 9.532, 16.592], [4.86, 0.346, 14.737], [9.325, 5.583, 14.37], [2.119, 9.908, 14.66], [0.5, 5.882, 20.219], [3.086, 10.325, 11.826], [7.936, 7.404, 16.628], [5.894, 3.664, 18.107], [0.174, 5.666, 14.467], [5.15, 4.899, 16.708], [0.679, 2.688, 16.597], [5.853, 6.192, 18.228], [4.23, 8.257, 13.551]]}, "structure_after_r2SCAN": {"cell_angstrom": [10.5, 10.5, 29.0], "elements": "O O O O Si O O Si O Si O Si O O O O O Si Si O O Si Si Si O Si O O O Si O O O Si Si O O O Si O Si O O Si O Si O O Si O O O O O Si O O O O O O Si O Si Si O O O Si O O Si O O Hf O O O O O Hf O Hf Hf O O O Hf Hf O Hf Hf O O Hf Hf O O O O O O O O O Hf O O Hf Hf O O O O O O O Hf O O O Hf Hf Hf O Hf Hf O O O Hf O O O Hf O O O Hf O Hf O Hf O Nb O O Nb Nb O O Nb O O O B O Nb O O O O O O O B Nb O O O", "tags": "11101010110011101010101001111111010100000111000000000001100111001111000111221212221211212222211111112212122121221211212111211122221221122111212211111111111111111111111111", "positions_angstrom": [[2.206, 5.642, 11.402], [7.742, 8.388, 9.357], [5.753, 5.888, 13.193], [5.884, 2.443, 5.28], [0.597, 1.687, 11.244], [0.564, 1.267, 5.195], [7.312, 1.69, 11.772], [8.22, 1.629, 8.08], [8.674, 5.984, 9.158], [2.837, 5.968, 9.941], [4.979, 0.571, 7.045], [3.121, 4.092, 7.463], [7.023, 9.104, 16.043], [0.352, 9.054, 9.584], [1.009, 7.989, 11.92], [8.508, 2.124, 5.04], [9.046, 8.965, 11.551], [9.2, 8.319, 5.657], [1.52, 8.312, 8.758], [8.0, 7.351, 5.051], [5.776, 0.884, 9.655], [5.835, 0.018, 8.298], [7.634, 8.472, 10.975], [1.862, 1.843, 8.557], [3.276, 1.653, 5.411], [4.228, 8.015, 8.757], [8.479, 2.105, 9.571], [1.609, 6.768, 9.231], [7.538, 6.886, 11.386], [0.86, 6.336, 12.053], [9.849, 2.568, 11.758], [10.039, 5.864, 11.272], [7.012, 6.582, 7.328], [8.526, 5.732, 10.758], [3.934, 6.487, 5.95], [2.964, 8.99, 9.044], [9.583, 1.3, 7.277], [5.411, 6.386, 5.255], [4.66, 1.943, 6.23], [0.157, 7.94, 5.008], [6.974, 6.236, 5.727], [0.399, 0.145, 11.677], [3.135, 1.518, 9.597], [8.38, 2.69, 11.068], [1.915, 0.639, 7.466], [9.534, 1.0, 5.673], [1.792, 3.168, 7.595], [2.84, 7.321, 5.09], [8.152, 7.243, 8.288], [7.395, 0.229, 7.892], [2.162, 9.77, 5.205], [4.149, 7.168, 7.391], [7.429, 4.682, 5.409], [3.195, 5.057, 6.175], [1.643, 8.293, 5.588], [4.768, 1.37, 11.85], [4.173, 6.93, 9.974], [9.048, 9.944, 5.406], [7.467, 2.858, 7.322], [7.945, 4.25, 11.077], [3.225, 4.75, 8.953], [6.134, 0.722, 11.224], [4.41, 3.12, 7.319], [1.981, 0.748, 5.82], [3.278, 1.189, 11.207], [0.643, 1.849, 9.618], [5.47, 8.995, 8.6], [2.063, 2.084, 11.855], [7.337, 3.072, 5.714], [9.196, 7.953, 7.26], [1.437, 8.235, 7.185], [0.092, 9.149, 11.193], [6.802, -0.405, 19.813], [-0.114, 7.515, 20.051], [1.679, -0.573, 23.321], [-0.074, 5.826, 23.746], [0.617, 4.06, 14.974], [1.682, 8.674, 21.737], [5.318, -0.208, 17.595], [5.18, 8.681, 21.734], [8.678, -0.572, 23.319], [5.179, 6.154, 21.934], [8.662, 8.989, 19.643], [5.179, -0.569, 23.318], [6.823, 2.24, 20.064], [8.594, 2.305, 18.159], [5.179, 0.904, 21.928], [6.926, 1.069, 18.417], [6.93, 7.268, 22.217], [6.93, 3.385, 23.69], [5.178, 4.68, 23.322], [-0.07, 2.013, 22.219], [3.43, 3.384, 23.694], [1.655, 2.104, 18.197], [7.273, 5.656, 14.532], [-0.181, 1.027, 18.291], [8.329, 7.442, 14.26], [3.289, 4.827, 19.275], [8.716, 7.667, 18.086], [3.221, 2.71, 15.902], [-0.071, 3.383, 23.691], [8.68, 6.149, 21.925], [1.173, -0.729, 17.66], [6.932, 5.828, 23.744], [6.978, 7.538, 20.05], [6.93, 2.018, 22.217], [1.679, 6.146, 21.931], [8.585, -0.153, 18.078], [3.428, 7.266, 22.221], [8.71, 3.666, 19.663], [6.929, 8.635, 23.692], [-0.072, 8.633, 23.688], [6.907, 4.77, 19.902], [1.679, 0.896, 21.93], [3.347, -0.516, 19.645], [1.691, 7.318, 18.178], [3.427, 5.826, 23.749], [5.103, 3.661, 19.637], [8.68, 0.899, 21.93], [3.518, 5.318, 16.344], [3.494, 2.472, 20.161], [1.721, 3.516, 19.618], [3.428, 2.017, 22.219], [3.619, 6.46, 18.032], [3.573, 7.468, 19.984], [1.686, 8.919, 19.623], [1.678, 4.677, 23.323], [5.178, 3.432, 21.736], [3.428, 0.576, 23.745], [3.43, 8.635, 23.694], [5.046, 9.015, 19.648], [6.928, 0.578, 23.743], [8.676, 8.677, 21.734], [10.044, 9.286, 15.72], [7.051, 6.23, 18.451], [8.68, 3.426, 21.733], [-0.071, 0.574, 23.749], [8.72, 5.084, 18.209], [-0.092, 6.15, 18.456], [1.078, 4.504, 17.677], [8.679, 4.679, 23.317], [-0.128, 2.242, 20.038], [-0.07, 7.263, 22.216], [1.681, 3.425, 21.738], [3.209, 9.17, 13.382], [6.523, 9.612, 11.443], [5.415, 7.346, 14.981], [5.12, 8.975, 16.249], [1.363, 3.056, 16.398], [5.343, 7.702, 17.948], [0.666, 5.904, 13.574], [8.621, 8.074, 15.943], [-0.026, -0.432, 19.823], [6.05, 4.065, 15.261], [3.292, 8.223, 16.53], [5.05, 6.878, 13.748], [0.01, 6.949, 16.371], [1.214, 8.448, 16.341], [4.415, -0.62, 14.584], [9.037, 4.827, 14.081], [1.772, 8.943, 14.476], [0.023, 4.784, 19.96], [3.024, 10.141, 11.738], [7.488, 6.336, 16.374], [5.44, 2.605, 17.84], [-0.114, 4.929, 14.213], [4.691, 3.842, 16.431], [0.161, 1.686, 16.298], [5.354, 5.117, 17.978], [3.997, 7.533, 13.056]]}, "run_times": ["melt and quench of 2 cells with the learned potential PET-MAD, 64 runs (170 atoms): 2,084 to 5,626 s each on 4 vCPUs (AMD EPYC, Intel Xeon).", "r²SCAN relaxation, 126 runs (170 atoms): 123 to 1,141 s each on 16 vCPUs (AMD EPYC, Intel Xeon).", "HSE06 single point, 4 runs (170 atoms): 560 to 1,243 s each on 16 vCPUs (Intel Xeon)."]}